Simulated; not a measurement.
{"formula": "ZnZr6N3", "space_group": "P2_1/m", "property": "relaxed structure and formation energy", "method": {"name": "r²SCAN", "program": "dft", "known_error": "On compounds other than oxides and halides in our tests, it missed measured formation enthalpies by 0.06 eV per atom and volumes by 1.6% on average. Its competing phases and elements may have used one too. Put on one zero, their energies agreed within 0.13 meV per atom in nine of ten, but about one magnetic run in fifty ended in another state."}, "notes": ["A learned potential took the relaxation's first steps, and DFT finished it. No distortion of lower symmetry was looked for, except any that an order of spins or orbitals brings, so the crystal may be unstable against one.", "The hull is built from a list of measured and predicted phases of these elements, in the same method. Most of those were relaxed by a learned potential and then loosely by DFT, which in a few left the potential's cell as it was.", "In our tests the cohesive energies of 22 transition metals missed by 0.4 eV per atom on average, and a compound carries its elements' errors in proportion.", "The states at the Fermi level are averaged over about 0.1 eV.", "A label such as Zr1 counts that element's sites, in the structure's order.", "The formation energy is relative to hcp Zn, ω-Zr (lower in r²SCAN than its usual form) and N₂ molecules.", "Our list of phases has no other structure of this formula, so none was compared."], "values": {"formation_energy_eV_per_atom": -1.235, "energy_above_hull_meV_per_atom": 75, "cohesive_energy_eV_per_atom": 6.23, "band_gap_eV": 0.0, "states_at_fermi_level_per_eV_per_atom": 0.44, "unenhanced_sommerfeld_coefficient_mJ_per_K2_per_mol_of_atoms": 1.05, "density_g_per_cm3": 6.8, "volume_Å3_per_atom": 15.98, "magnetic_order": "none", "dimensions_of_bonding": 3, "is_polar": false, "nearest_neighbours_Å": {"Zr–N": 2.18, "Zn–Zr": 2.69}, "neighbours": {"Zn": "8 Zr at 2.69 to 3.17 Å and 2 Zn at 3.25 Å", "Zr1": "4 N (2 at 2.24, 1 at 2.40 and 1 at 2.42 Å), 2 Zn at 2.97 Å and 11 Zr at 3.11 to 3.40 Å", "Zr2": "3 N (2 at 2.26 and 1 at 2.27 Å), 1 Zn at 2.87 Å and 11 Zr at 3.11 to 3.36 Å", "Zr3": "3 N (2 at 2.26 and 1 at 2.35 Å) and 12 Zr at 3.11 to 3.33 Å", "Zr4": "3 N (2 at 2.23 and 1 at 2.26 Å), 2 Zn at 2.86 Å and 10 Zr at 3.11 to 3.25 Å", "Zr5": "3 N (2 at 2.32 and 1 at 2.38 Å) and 12 Zr at 3.11 to 3.44 Å", "Zr6": "2 N at 2.18 Å (96° apart), 3 Zn (1 at 2.69 and 2 at 3.17 Å) and 8 Zr at 3.11 to 3.40 Å", "N1 and N3": "6 Zr at 2.18 to 2.42 Å [NZr₆ octahedron, uneven bonds, angles 85 to 96°]", "N2": "6 Zr (2 at 2.23, 3 at 2.26 and 1 at 2.27 Å) [NZr₆ octahedron]"}, "lowest_mixture_of_other_formulas": [{"formula": "Zr3ZnN", "space_group": "Cmcm", "share_of_atoms": 0.5, "formation_energy_eV_per_atom": -1.012, "structure_is_from": "the Materials Project"}, {"formula": "Zr2N", "space_group": "P4_2/mnm", "share_of_atoms": 0.3, "formation_energy_eV_per_atom": -1.38, "structure_is_from": "the Materials Project"}, {"formula": "ZrN", "space_group": "P6_3/mmc", "share_of_atoms": 0.2, "formation_energy_eV_per_atom": -1.953, "structure_is_from": "our own calculations"}], "energy_above_that_mixture_meV_per_atom": 75}, "structure": {"cell": {"a": 10.066, "b": 3.251, "c": 10.3, "beta": 108.5}, "sites": [["Zn", "2e", 0.1132, 0.25, 0.365], ["Zr", "2e", 0.0432, 0.25, 0.8757], ["Zr", "2e", 0.2604, 0.25, 0.168], ["Zr", "2e", 0.4471, 0.25, 0.7328], ["Zr", "2e", 0.6398, 0.25, 0.5496], ["Zr", "2e", 0.6585, 0.25, 0.0553], ["Zr", "2e", 0.8446, 0.25, 0.3604], ["N", "2e", 0.2357, 0.25, 0.785], ["N", "2e", 0.4525, 0.25, 0.3572], ["N", "2e", 0.8564, 0.25, 0.976]], "relaxed_in": "r²SCAN", "before_relaxation": {"source": "a calculated one from the Alexandria database", "space_group": "P2_1/m", "cell": {"a": 10.115, "b": 3.271, "c": 10.357, "beta": 108.47}, "sites": [["Zn", "2e", 0.1135, 0.25, 0.3665], ["Zr", "2e", 0.0442, 0.25, 0.8761], ["Zr", "2e", 0.2594, 0.25, 0.1684], ["Zr", "2e", 0.448, 0.25, 0.7334], ["Zr", "2e", 0.6392, 0.25, 0.5491], ["Zr", "2e", 0.6592, 0.25, 0.0554], ["Zr", "2e", 0.8435, 0.25, 0.3602], ["N", "2e", 0.2375, 0.25, 0.7866], ["N", "2e", 0.4524, 0.25, 0.3563], ["N", "2e", 0.8558, 0.25, 0.975]]}}, "notes_on_the_results": {"notes": ["Through its 2 to 4 N, each Zr shares edges with 1 to 5 Zr, and corners with 8 to 13 Zr (Zr–N–Zr 85 to 178°). That count leaves out Zn.", "The ZrN in the mixture lies 16 meV per atom below a measured form, which is in space group Fm-3m (COD 1538058).", "No lower state came from starting with parallel or opposed spins."]}, "run_times": {"relaxation_and_ground_state": ["The learned potential PET-MAD, first guess at the structure, which DFT may not use (20 atoms): 13 s on 4 vCPUs (Intel Xeon).", "r²SCAN single point, 7 runs (20 atoms, spin-polarised): from 40 s to 2.8 min (both of those: 108 k-points, light settings) on 4 vCPUs, summing to 8.4 min.", "r²SCAN single point, 5 runs (20 atoms): from 12 s (108 k-points, light settings) to 30 s (108 k-points, spin-polarised, light settings) on 16 vCPUs (AMD EPYC), summing to 84 s.", "r²SCAN relaxation (20 atoms, 120 k-points, 7 steps): 22 s on 16 vCPUs (AMD EPYC).", "r²SCAN single point with band energies (20 atoms, 140 k-points, bands at 206 k-points): 21 s on 16 vCPUs (AMD EPYC).", "Together these used 68 vCPU-minutes."]}}